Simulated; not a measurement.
{"formula": "ZrPt5As", "space_group": "P4/mmm", "property": "electric field gradients and quadrupole couplings", "method": {"name": "r²SCAN", "program": "dft", "known_error": "In our tests on 74 crystals, 83 quadrupole couplings of various elements lay typically 10% from the measured ones, and within 25% four times in five, though small ones can be far off."}, "notes": ["The gradients are for atoms at rest. Vzz is the tensor's principal value of largest size. A coupling is the size of eQVzz/h, for the isotope's tabulated quadrupole moment Q (Stone, IAEA, INDC(NDS)-0833, 2021). A site's number counts its element's sites in the structure's order.", "Spin–orbit coupling is left out, which can move the gradients at and beside Pt. In our tests it moved some heavy elements' by next to nothing, and Bi's in Bi₂Se₃ by over half."], "caution": "Some of these results are doubtful; see the notes after them.", "values": {"sites": {"Zr": {"Vzz_1e21_V_per_m2": -0.64, "asymmetry": 0.0, "isotope": "91Zr", "quadrupole_coupling_size_MHz": 2.74, "highest_NQR_line_MHz": 0.822}, "Pt1": {"Vzz_1e21_V_per_m2": null}, "Pt2": {"Vzz_1e21_V_per_m2": null}, "As": {"Vzz_1e21_V_per_m2": 4.19, "asymmetry": 0.0, "Vzz_axis": "along c", "isotope": "75As", "quadrupole_coupling_size_MHz": 31.5, "highest_NQR_line_MHz": 15.7}}}, "structure": {"cell": {"a": 4.029, "c": 7.173}, "sites": [["Zr", "1a", 0, 0, 0], ["Pt", "1c", 0.5, 0.5, 0], ["Pt", "4i", 0, 0.5, 0.2791], ["As", "1d", 0.5, 0.5, 0.5]], "relaxed_in": "r²SCAN", "starting_structure": "a calculated one, made by putting other elements into a structure from the Materials Project or the Crystallography Open Database and relaxing it with the learned potential PET-OMat"}, "ground_state": {"method": "r²SCAN", "program": "dft", "energy_above_hull_meV_per_atom": 29, "magnetic_order": "none"}, "notes_on_the_results": {"notes": ["In 10²¹ V/m², Vzz comes out as −6.37 (asymmetry 0.00) at Pt1 and −5.98 (asymmetry 0.68) at Pt2. That isn't given as a value, since it's what is left of large parts that cancel, on which our codes have disagreed.", "By Löwdin's projections, As's p orbital along the axis of Vzz holds 1.14 electrons, and the two across it 1.22 each on average. These counts move charge from anions to cations, so they compare only between sites with like neighbours, and to about 0.03 electron. In our tests an imbalance of under 0.2 electron followed the gradient poorly.", "At Zr, a coarser mesh of k-points may change the gradient by up to a quarter, or by 0.04 × 10²¹ V/m² where it is small."]}, "run_times": {"this_property": ["r²SCAN single point with electric field gradients (7 atoms, 3,200 k-points): 13 s on 16 vCPUs (AMD EPYC).", "r²SCAN single point with electric field gradients (7 atoms, 1,536 k-points): 23 s on 4 vCPUs (AMD EPYC).", "r²SCAN single point (7 atoms, 720 k-points): 16 s on 4 vCPUs (AMD EPYC).", "Together these used 6.1 vCPU-minutes."]}}